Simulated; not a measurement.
{"material": "amorphous Al₈₀B₁₃Ca₇ oxide", "family": "silicate glasses and oxynitrides", "design": {"base": "Al", "second": "Ca", "second_percent": 7, "third": "B", "third_percent": 13, "fourth": null, "fourth_percent": 0, "nitrogen": 0}, "nominal_atomic_percent": {"Al": 32.45, "B": 5.27, "Ca": 2.84, "O": 59.43}, "method": "One cell of this glass, which learned potentials quenched from the melt and DFT then relaxed. One cell's values scatter about the glass's. Springs kept the hot anions from pairing. So fast a quench leaves more disorder than a real glass has, and the composition may really crystallise or unmix. VASP then calculated the cells in r²SCAN+rVV10 at one k-point, without spin. A cell counts as relaxed if no force is over 0.15 eV/Å. A learned potential proposes how the ions follow a strain or a field, and directions in which it slides are pinned. That can leave one cell's modulus a fifth too high. The moduli are Voigt's averages, an upper bound. Neighbours are counted within 1.32 times the cation's usual distance to its three nearest anions, and their means are over the cations. The mean bond length averages each kind of bond's median. The formation energy is from the elements' crystals and molecules, whose runs had their own cutoff and k-meshes, with no correction. The electrons' responses are plain r²SCAN's. The spectrum is of independent electrons on a finer mesh, with the empty bands raised by HSE06's shift. Tauc's line is fitted where α is 30,000 to 200,000 per cm, and no gap is given where it ends well below the cells' lowest transitions. The index is at 633 nm, from ε∞ in a finite field, with that spectrum's dispersion.", "check_against_measurements": {"summary": "Against measurements on dense films and bulk glasses of oxides and oxynitrides, this method's mean error, and its root-mean-square error in a change, were: density 1% low and 5% (45 cases); Young's modulus 18% low and 21% (29 cases); index 1% high and 3% (34 cases); dielectric constant κ 3% low and 37% (76 cases); Tauc gap 13% low and 23% (31 cases, and 1 with no value). Over amorphous materials of all sorts, they were 1% high and 2% for 50 bond lengths, and 1% high and 13% for 53 coordination numbers. No formation energy or thermal conductivity was compared.", "properties": {"density": {"bar": "met", "least_change_taken_as_resolved": "12%"}, "Young's modulus": {"bar": "missed, with an error in a change of 21% (23% among films), against a bar of 11% and 64% for predicting no change", "least_change_taken_as_resolved": "26%"}, "refractive index": {"bar": "missed, with an error in a change of 4.1% among films, against a bar of 3.5% and 19% for predicting no change", "least_change_taken_as_resolved": "7%"}, "dielectric constant κ": {"bar": "missed, with an error in a change of 37% (45% among films), against a bar of 15% and 90% for predicting no change", "least_change_taken_as_resolved": "57%"}, "Tauc gap": {"bar": "missed, with an error in a change of 23%, against a bar of 9% and 39% for predicting no change", "least_change_taken_as_resolved": "26%"}, "mean bond length": {"bar": "missed, with an error in a change of 2.7% among films, against a bar of 2% and 22% for predicting no change", "least_change_taken_as_resolved": "4%"}, "mean coordination number": {"bar": "missed, with an error in a change of 13% (15% among films), against a bar of 10% and 69% for predicting no change", "least_change_taken_as_resolved": "17%"}}}, "atoms_in_the_cell": {"Al": 33, "B": 5, "Ca": 3, "O": 60}, "density_g_per_cm3": 2.98, "youngs_modulus_gpa": 119.646, "mean_coordination": 4.463, "mean_bond_length_angstrom": 1.829, "formation_energy_ev_per_atom": -3.143, "static_dielectric_constant": 8.187, "refractive_index": 1.656, "tauc_gap_ev": 5.858, "bulk_modulus_gpa": 104.166, "shear_modulus_gpa": 45.716, "electronic_dielectric_constant": 2.703, "hse06_gap_between_levels_at_gamma_ev": 5.211, "failures": [], "structure_from_the_learned_potential": {"cubic_cell_side_angstrom": 10.41, "positions_angstrom": {"Al": [[3.567, 1.035, 0.647], [5.868, 8.033, 2.679], [9.787, 8.124, 5.519], [8.065, 6.003, 6.686], [9.696, 0.636, 0.572], [7.583, 2.691, 4.083], [5.267, 5.98, 6.71], [5.88, 0.528, 2.2], [7.042, 1.761, 7.007], [1.123, 2.924, 1.823], [9.315, 3.73, 0.263], [0.089, 5.1, 8.022], [2.971, 5.849, 8.564], [3.135, 0.278, 6.508], [8.568, 6.762, 9.852], [6.726, 8.786, 5.656], [3.054, 4.989, 4.519], [4.916, 2.461, 4.58], [0.548, 9.641, 3.52], [10.328, 4.583, 4.923], [1.408, 0.655, 9.053], [1.022, 5.933, 0.286], [4.186, 7.94, 5.498], [6.792, 1.722, 10.046], [5.773, 4.833, 2.779], [7.313, 9.103, 0.07], [1.81, 8.434, 7.149], [0.95, 6.471, 3.317], [2.795, 0.665, 3.41], [10.365, 2.14, 4.466], [0.099, 8.683, 0.887], [3.632, 6.226, 1.484], [8.264, 5.552, 2.54]], "B": [[2.087, 2.874, 6.183], [8.522, 0.016, 4.365], [5.802, 10.17, 7.903], [3.448, 9.25, 1.874], [9.543, 2.387, 8.313]], "Ca": [[6.383, 5.053, 9.848], [3.913, 2.916, 8.249], [4.487, 8.362, 9.39]], "O": [[5.416, 8.384, 4.35], [8.989, 8.365, 0.05], [9.688, 5.345, 6.47], [1.155, 0.791, 4.15], [9.605, 9.809, 4.94], [7.344, 4.069, 2.92], [10.242, 1.426, 8.972], [6.71, 7.394, 10.241], [8.779, 1.264, 3.853], [7.936, 6.004, 8.417], [6.586, 9.359, 1.742], [9.702, 3.691, 8.844], [2.725, 1.67, 9.685], [0.685, 10.037, 10.337], [1.399, 5.569, 4.856], [4.619, 5.263, 8.236], [2.226, 9.406, 2.682], [6.209, 9.768, 9.142], [3.151, 3.599, 5.712], [2.58, 1.819, 1.971], [0.749, 7.17, 1.515], [0.249, 7.866, 6.942], [6.402, 2.511, 5.577], [9.694, 5.72, 3.491], [2.859, 9.027, 5.736], [10.006, 2.239, 1.156], [1.904, 10.033, 7.77], [0.475, 7.976, 4.107], [3.372, 9.661, 0.511], [2.431, 1.843, 7.014], [6.095, 1.852, 3.285], [2.775, 6.197, 10.34], [0.766, 3.354, 3.436], [4.959, 5.133, 1.264], [7.318, 9.879, 4.365], [2.958, 7.449, 7.971], [0.772, 3.049, 5.891], [4.197, 7.892, 1.905], [6.653, 5.244, 6.088], [4.486, 10.374, 7.644], [2.626, 5.79, 2.826], [7.622, 3.183, 0.055], [4.271, 10.313, 2.571], [1.8, 4.698, 8.127], [9.929, 9.861, 2.082], [5.499, 7.822, 6.773], [3.786, 1.093, 4.873], [8.625, 5.447, 0.782], [4.587, 4.083, 3.827], [6.707, 6.473, 2.812], [7.987, 0.456, 0.126], [6.106, 2.133, 8.449], [6.737, 10.323, 6.861], [5.353, 1.371, 0.664], [3.974, 6.207, 5.475], [10.364, 6.301, 9.365], [9.028, 3.376, 4.805], [0.73, 4.314, 0.781], [8.683, 2.092, 7.339], [8.114, 7.634, 5.846]]}}, "structure_relaxed_by_dft": {"cubic_cell_side_angstrom": 10.41, "positions_angstrom": {"Al": [[3.575, 1.036, 0.652], [5.869, 8.029, 2.674], [9.789, 8.128, 5.525], [8.064, 6.004, 6.685], [9.693, 0.632, 0.59], [7.573, 2.699, 4.087], [5.266, 5.984, 6.708], [5.89, 0.528, 2.213], [7.042, 1.761, 7.004], [1.126, 2.926, 1.83], [9.324, 3.729, 0.264], [0.091, 5.1, 8.021], [2.967, 5.85, 8.562], [3.135, 0.279, 6.516], [8.56, 6.76, 9.855], [6.726, 8.787, 5.649], [3.057, 4.994, 4.521], [4.902, 2.47, 4.588], [0.547, 9.637, 3.523], [10.326, 4.583, 4.927], [1.411, 0.654, 9.064], [1.018, 5.932, 0.292], [4.184, 7.947, 5.489], [6.795, 1.726, 10.049], [5.775, 4.827, 2.771], [7.313, 9.102, 0.065], [1.811, 8.436, 7.155], [0.952, 6.469, 3.326], [2.795, 0.665, 3.416], [10.358, 2.144, 4.469], [0.098, 8.681, 0.886], [3.626, 6.225, 1.48], [8.266, 5.552, 2.544]], "B": [[2.083, 2.875, 6.185], [8.52, 0.016, 4.352], [5.809, 10.162, 7.895], [3.451, 9.246, 1.874], [9.552, 2.391, 8.305]], "Ca": [[6.383, 5.047, 9.843], [3.907, 2.927, 8.249], [4.494, 8.36, 9.398]], "O": [[5.414, 8.385, 4.342], [8.99, 8.366, 0.045], [9.686, 5.346, 6.474], [1.15, 0.794, 4.144], [9.606, 9.81, 4.935], [7.348, 4.068, 2.915], [10.255, 1.426, 8.957], [6.713, 7.39, 10.247], [8.773, 1.274, 3.852], [7.929, 6.002, 8.416], [6.58, 9.359, 1.735], [9.712, 3.696, 8.847], [2.732, 1.667, 9.687], [0.687, 10.045, 10.353], [1.4, 5.562, 4.862], [4.618, 5.271, 8.235], [2.225, 9.409, 2.687], [6.224, 9.749, 9.129], [3.154, 3.596, 5.705], [2.585, 1.828, 1.976], [0.747, 7.171, 1.52], [0.243, 7.882, 6.953], [6.395, 2.512, 5.579], [9.696, 5.722, 3.493], [2.856, 9.031, 5.739], [10.012, 2.237, 1.159], [1.913, 10.03, 7.787], [0.483, 7.976, 4.118], [3.376, 9.66, 0.504], [2.433, 1.845, 7.019], [6.083, 1.86, 3.29], [2.767, 6.18, 10.339], [0.763, 3.36, 3.441], [4.955, 5.131, 1.261], [7.316, 9.872, 4.344], [2.959, 7.455, 7.983], [0.764, 3.045, 5.897], [4.199, 7.887, 1.901], [6.651, 5.249, 6.078], [4.493, 10.369, 7.638], [2.626, 5.799, 2.831], [7.634, 3.183, 0.045], [4.271, 10.322, 2.567], [1.805, 4.694, 8.107], [9.92, 9.853, 2.087], [5.5, 7.825, 6.766], [3.78, 1.095, 4.88], [8.632, 5.447, 0.786], [4.584, 4.089, 3.823], [6.706, 6.468, 2.805], [7.986, 0.458, 0.134], [6.1, 2.118, 8.452], [6.743, 10.322, 6.845], [5.362, 1.366, 0.67], [3.972, 6.212, 5.477], [10.365, 6.294, 9.37], [9.021, 3.383, 4.807], [0.736, 4.312, 0.785], [8.677, 2.103, 7.339], [8.115, 7.632, 5.838]]}}, "run_times": ["melt and quench on the learned potential PET-MAD-S 1.6 (with VASP's single points, to correct its pressure), 6 runs (99 to 101 atoms): 5,786 to 6,573 s each on 4 vCPUs (AMD EPYC).", "r²SCAN+rVV10 relaxation in VASP, 6 runs (99 to 101 atoms): 231 to 392 s each on 16 vCPUs (AMD EPYC, Intel Xeon).", "r²SCAN response to a field in VASP, 4 runs (101 atoms): 1,016 to 1,259 s each on 16 vCPUs (AMD EPYC).", "r²SCAN+rVV10 force constants in VASP, 4 runs (101 atoms): 493 to 811 s each on 16 vCPUs (AMD EPYC, Intel Xeon).", "r²SCAN+rVV10 elastic constants in VASP, 6 runs (99 to 101 atoms): 692 to 1,390 s each on 16 vCPUs (AMD EPYC, Intel Xeon).", "HSE06 levels in VASP, 4 runs (101 atoms): 96 to 185 s each on 16 vCPUs (AMD EPYC, Intel Xeon).", "r²SCAN optical spectrum in VASP, 4 runs (101 atoms): 409 to 572 s each on 16 vCPUs (AMD EPYC)."]}